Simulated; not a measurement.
{"formula": "BiVO2(SeO3)2", "space_group": "P2_1/c", "property": "relaxed structure and ground state", "method": {"name": "HSEsol", "program": "dft", "in_general": "The crystal is relaxed with density functional theory in a plane-wave PAW code, using HSEsol, a hybrid of PBEsol with a quarter of exact exchange at short range, with spin. DFT starts from a learned potential's guess (PET-MAD or PET-OMat) where that lies near the starting structure, and from the starting structure too where the guess goes far. A few collinear magnetic orders are tried wherever a moment survives, and the relaxation keeps the starting symmetry unless such an order lowers it. All this is at 0 K, for perfectly ordered crystals, without zero-point energy, spin–orbit coupling, a Hubbard U or long-range dispersion forces. Here r²SCAN relaxes each crystal first and searches its magnetic orders. HSEsol then relaxes it again on a coarser k-mesh, and its energy is corrected to the usual mesh by the change that r²SCAN shows between the two. In HSE06, where we tested it, that leaves an error of about 2 meV per atom in an insulator, and up to 20 in a metal. Where both functionals give a crystal no moments and a gap of over 0.15 eV, and r²SCAN shows that the coarser mesh displaces its structure, that is corrected in the same way.", "caveats": ["Spin–orbit coupling, which is left out, may narrow this gap. In our tests on 266 insulators with bismuth, pooled over methods from PBE and r²SCAN to hybrids and G₀W₀, it took 0.45 eV off the gap in the median, and up to 1.7.", "HSEsol keeps HSE06's screening length, which HSE06's authors chose partly by its agreement with 13 solids' measured band gaps, and this crystal may have been among them."]}, "structure": {"cell": {"a": 6.761, "b": 7.068, "c": 26.989, "beta": 90.35}, "sites": [["Bi", "4e", 0.0745, 0.2336, 0.2873], ["Bi", "4e", 0.3812, 0.7289, 0.3191], ["V", "4e", 0.3687, 0.0395, 0.5564], ["V", "4e", 0.3939, 0.5224, 0.5582], ["Se", "4e", 0.0202, 0.2497, 0.4248], ["Se", "4e", 0.11, 0.2333, 0.1681], ["Se", "4e", 0.2093, 0.7491, 0.9567], ["Se", "4e", 0.4573, 0.7348, 0.182], ["O", "4e", 0.0125, 0.591, 0.8022], ["O", "4e", 0.028, 0.564, 0.3037], ["O", "4e", 0.0388, 0.7381, 0.1352], ["O", "4e", 0.1071, 0.5627, 0.0522], ["O", "4e", 0.1125, 0.5596, 0.5559], ["O", "4e", 0.2009, 0.7436, 0.396], ["O", "4e", 0.3063, 0.2476, 0.0376], ["O", "4e", 0.3068, 0.2219, 0.2074], ["O", "4e", 0.3076, 0.7313, 0.2317], ["O", "4e", 0.3618, 0.5615, 0.4712], ["O", "4e", 0.3643, 0.5592, 0.968], ["O", "4e", 0.3727, 0.0632, 0.3057], ["O", "4e", 0.3738, 0.0948, 0.803], ["O", "4e", 0.4061, 0.0697, 0.6144], ["O", "4e", 0.4305, 0.0418, 0.1147], ["O", "4e", 0.4378, 0.7509, 0.5585]], "relaxed_in": "HSEsol", "starting_structure": "a measured one from the Crystallography Open Database", "before_relaxation": {"space_group": "P2_1/c", "cell": {"a": 6.782, "b": 7.176, "c": 27.047, "beta": 90.3}, "sites": [["Bi", "4e", 0.0743, 0.2338, 0.289], ["Bi", "4e", 0.3823, 0.7316, 0.3182], ["V", "4e", 0.3599, 0.0396, 0.5529], ["V", "4e", 0.387, 0.5223, 0.5569], ["Se", "4e", 0.0298, 0.249, 0.4252], ["Se", "4e", 0.1079, 0.2353, 0.1683], ["Se", "4e", 0.2087, 0.7496, 0.9566], ["Se", "4e", 0.4562, 0.7366, 0.1801], ["O", "4e", 0.0179, 0.5936, 0.8022], ["O", "4e", 0.0274, 0.5639, 0.3044], ["O", "4e", 0.0385, 0.7354, 0.1347], ["O", "4e", 0.0947, 0.5642, 0.0505], ["O", "4e", 0.1004, 0.5615, 0.5552], ["O", "4e", 0.209, 0.747, 0.3954], ["O", "4e", 0.2946, 0.2479, 0.0342], ["O", "4e", 0.3042, 0.2288, 0.2076], ["O", "4e", 0.3075, 0.7336, 0.2304], ["O", "4e", 0.3613, 0.5626, 0.4719], ["O", "4e", 0.3646, 0.5622, 0.9705], ["O", "4e", 0.3732, 0.0655, 0.3074], ["O", "4e", 0.3741, 0.0946, 0.8054], ["O", "4e", 0.3984, 0.0696, 0.612], ["O", "4e", 0.4186, 0.0487, 0.114], ["O", "4e", 0.4385, 0.7485, 0.5601]]}}, "values": {"volume_Å3_per_atom": 13.43, "density_g_per_cm3": 5.62, "formation_energy_eV_per_atom": -1.377, "band_gap_eV": 3.56, "least_direct_gap_eV": 3.81, "magnetic_order": "none"}, "measured": ["The calculation began from the structure of COD 4315916 (Li et al., Inorganic Chemistry, 2010, doi:10.1021/ic100462r)."], "notes_on_the_results": {"notes": ["Relaxed BiVO₂(SeO₃)₂: space group P2_1/c, 96 atoms in the primitive cell, 13.43 Å³ per atom, 5.62 g/cm³", "Neighbours: Bi1 and Bi2 have 9 O at 2.23 to 2.83 Å. V1 and V2 have 6 O (2 at 1.60 to 1.64, 3 at 1.91 to 2.09 and 1 at 2.37 to 2.49 Å, the nearest two 103 to 104° apart) [VO₆ octahedron, uneven bonds, angles 72 to 104°]. Se1, Se2, Se3 and Se4 have 3 O at 1.64 to 1.73 Å [SeO₃ trigonal pyramid]. O1 and O2 have 1 Se at 1.70 Å and 3 Bi (1 at 2.37 to 2.40 and 2 at 2.69 to 2.83 Å). O3 and O6 have 1 Se at 1.64 to 1.67 Å and 1 Bi at 2.23 to 2.41 Å (Se–O–Bi 146 to 148°). O4 and O5 have 1 Se at 1.70 Å and 1 V at 1.91 to 1.92 Å (Se–O–V 128 to 138°). O7 and O16 have 2 V (1 at 1.64 and 1 at 2.07 to 2.09 Å) (133 to 157° apart). O8 has 1 Se at 1.70 Å and 2 Bi at 2.23 and 2.68 Å. O9, O12 and O13 have 1 Se at 1.69 to 1.71 Å and 2 Bi at 2.33 to 2.63 Å. O10 and O11 have 1 Se at 1.73 Å and 2 V (1 at 1.93 and 1 at 2.37 to 2.49 Å). O14 and O15 have 1 V at 1.60 to 1.61 Å and 1 Bi at 2.56 to 2.70 Å (V–O–Bi 143 to 152°). The shortest V–V distance is 3.42 Å.", "The strongest bonds, judged by their lengths, form a three-dimensional network, which would be layers without the V–O bonds of 2.37 Å or more.", "DFT ends in this structure both from the starting structure and from a learned potential's guess. Those two relaxations were in r²SCAN, from whose result HSEsol went on.", "Formation energy: −1.377 eV per atom, from rhombohedral Bi (space group R-3m), bcc V (space group Im-3m, ferromagnetic in the lowest state that our search found in HSEsol, unlike the real metal), trigonal Se (space group P3_121) and O₂ molecules.", "Magnetism: no moments.", "r²SCAN had relaxed the crystal to 13.87 Å³ per atom.", "Band gap (HSEsol): 3.56 eV, indirect, from the zone-boundary point k = (0.5, 0.5, 0) to Γ. The least direct gap is 3.81 eV, at the zone-boundary point k = (0.5, 0, 0). Spin–orbit coupling, which is left out, may narrow this gap. In our tests on 266 insulators with bismuth, pooled over methods from PBE and r²SCAN to hybrids and G₀W₀, it took 0.45 eV off the gap in the median, and up to 1.7. On this structure r²SCAN's gap is 2.64 eV, and its least direct gap is 2.84 eV. Here k is in the reciprocal axes of the conventional cell."]}, "run_times": {"this_calculation": ["The learned potential PET-OMat, first guess at the structure, which DFT may not use (96 atoms): 28 s on 4 vCPUs (Intel Xeon).", "r²SCAN single point, 5 runs (96 atoms): from 13 s (4 k-points) to 61 s (12 k-points, spin-polarised) on 16 vCPUs (AMD EPYC), summing to 3.5 min.", "r²SCAN relaxation, 2 runs (96 atoms): 47 s (9 k-points, 9 steps) and 92 s (12 k-points, 10 steps) on 16 vCPUs (AMD EPYC).", "HSEsol relaxation (96 atoms, 4 k-points, 10 steps): 2.2 h on 32 vCPUs (Intel Xeon).", "r²SCAN single point with band energies, 2 runs (96 atoms, 12 k-points): 77 s (bands at 42 k-points) and 1.7 min (bands at 36 k-points) on 16 vCPUs (AMD EPYC).", "HSEsol single point with band energies (96 atoms, 9 k-points, bands at 3 k-points): 59 min on 32 vCPUs (AMD EPYC).", "Together these used 103 vCPU-hours."]}}